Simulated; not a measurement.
{"material": "amorphous Ge₂₅Sb₁₆Se₅₉", "family": "infrared chalcogenide glasses", "design": {"base": "Se", "second": "Sb", "second_percent": 16, "third": "Ge", "third_percent": 25, "fourth": null, "fourth_percent": 0}, "nominal_atomic_percent": {"Ge": 25.0, "Sb": 16.0, "Se": 59.0}, "method": "One cell of this glass, which learned potentials quenched from the melt and DFT then relaxed. One cell's values scatter about the glass's. The melts were cooled under a load, which was chosen to bring six trial glasses near their measured densities. So fast a quench leaves more disorder than a real glass has, and the composition may really crystallise or unmix. VASP then calculated the cells in r²SCAN+rVV10 at one k-point, without spin. A cell counts as relaxed if no force is over 0.15 eV/Å. A learned potential proposes how the ions follow a strain or a field, and directions in which it slides are pinned. That can leave one cell's modulus a fifth too high. The moduli are Voigt's averages, an upper bound. Neighbours are counted within 0.4 Å of the sum of their covalent radii but not across four-membered rings, and their means are over the atoms. The mean bond length averages each kind of bond's median. The formation energy is from the elements' crystals and molecules, whose runs had their own cutoff and k-meshes, with no correction. The electrons' responses are plain r²SCAN's. The spectrum is of independent electrons on a finer mesh, with the empty bands raised by HSE06's shift. Tauc's line is fitted where α is 100,000 to 400,000 per cm. The index is at 1550 nm, from that spectrum alone. The index leaves out the defects' absorption, below the Tauc gap or under 0.25 eV in r²SCAN. A nearly gapless cell's index can be a fifth from the others'.", "check_against_measurements": {"summary": "Against measurements on chalcogenide films and glasses, this method's mean error, and its root-mean-square error in a change, were: density 3% low and 4% (32 cases, and 1 with no value); Young's modulus 14% low and 20% (32 cases); index 7% high and 11% (18 cases); dielectric constant κ 4% high and 24% (8 cases, and 2 with no value); Tauc gap 22% low and 29% (27 cases). Over amorphous materials of all sorts, they were 1% high and 2% for 50 bond lengths, and 1% high and 13% for 53 coordination numbers. Between like materials the Tauc gap did no better than predicting no change. There were too few cases to judge dielectric constant κ. No formation energy or thermal conductivity was compared.", "properties": {"density": {"bar": "met", "least_change_taken_as_resolved": "10%"}, "Young's modulus": {"bar": "missed, with an error in a change of 20%, against a bar of 13% and 44% for predicting no change", "least_change_taken_as_resolved": "22%"}, "refractive index": {"bar": "missed, with an error in a change of 11%, against a bar of 3.5% and 22% for predicting no change", "least_change_taken_as_resolved": "13%"}, "mean bond length": {"bar": "missed, with an error in a change of 2.7% among films, against a bar of 2% and 22% for predicting no change", "least_change_taken_as_resolved": "4%"}, "mean coordination number": {"bar": "missed, with an error in a change of 13% (15% among films), against a bar of 10% and 69% for predicting no change", "least_change_taken_as_resolved": "17%"}}, "failed": {"Tauc gap, between like materials": "an error in a change of 29%, against a bar of 9% and 24% for predicting no change"}}, "atoms_in_the_cell": {"Ge": 25, "Sb": 16, "Se": 59}, "density_g_per_cm3": 4.762, "youngs_modulus_gpa": 21.994, "mean_coordination": 2.72, "mean_bond_length_angstrom": 2.503, "formation_energy_ev_per_atom": -0.18, "static_dielectric_constant": 17.148, "refractive_index": 3.063, "tauc_gap_ev": 1.417, "bulk_modulus_gpa": 15.412, "shear_modulus_gpa": 8.713, "electronic_dielectric_constant": 8.876, "hse06_gap_between_levels_at_gamma_ev": 1.469, "failures": [], "structure_from_the_learned_potential": {"cubic_cell_side_angstrom": 14.262, "positions_angstrom": {"Ge": [[4.629, 7.538, 6.995], [0.658, 12.745, 12.532], [5.267, 9.932, 0.493], [5.546, 14.113, 6.388], [12.749, 0.208, 10.103], [6.486, 10.144, 5.497], [9.855, 8.804, 9.847], [2.397, 12.09, 1.591], [14.079, 6.33, 0.189], [12.684, 11.624, 2.967], [2.494, 0.707, 3.866], [2.272, 8.543, 14.253], [2.45, 1.121, 0.088], [4.392, 6.648, 11.427], [10.47, 12.621, 0.275], [9.64, 10.546, 3.774], [8.843, 3.4, 1.314], [6.921, 10.229, 8.844], [2.143, 12.837, 8.828], [6.278, 5.686, 0.694], [2.426, 4.368, 12.944], [7.812, 5.816, 11.082], [5.519, 2.445, 2.091], [13.381, 9.807, 9.958], [8.255, 2.602, 6.986]], "Sb": [[3.987, 3.067, 5.916], [11.618, 3.243, 8.481], [4.284, 11.486, 6.437], [7.709, 4.923, 4.381], [8.671, 6.661, 8.677], [12.297, 8.069, 3.435], [7.18, 0.27, 13.403], [10.642, 0.732, 2.953], [0.039, 5.537, 10.172], [0.335, 4.843, 3.751], [8.199, 0.151, 9.933], [13.403, 13.278, 6.982], [2.965, 5.352, 7.445], [11.518, 5.971, 12.188], [13.497, 7.086, 6.843], [8.395, 8.641, 14.221]], "Se": [[0.456, 7.778, 12.69], [9.978, 3.691, 5.829], [11.776, 6.285, 0.579], [12.458, 13.706, 1.558], [6.364, 8.099, 1.662], [6.009, 7.815, 5.068], [5.789, 4.634, 10.839], [6.006, 7.982, 8.996], [7.354, 11.19, 3.563], [3.852, 2.471, 13.042], [2.995, 9.229, 6.944], [9.915, 8.338, 4.579], [3.977, 9.679, 12.841], [0.481, 0.546, 8.768], [11.263, 13.744, 8.371], [6.507, 4.217, 6.698], [0.956, 6.879, 2.213], [0.251, 4.052, 13.807], [11.006, 12.233, 4.783], [13.709, 9.225, 5.28], [7.075, 2.913, 14.032], [9.373, 4.57, 12.368], [4.497, 1.472, 7.88], [1.47, 1.831, 5.624], [3.915, 10.478, 2.408], [1.385, 12.863, 3.606], [3.845, 13.517, 0.4], [10.715, 10.418, 1.626], [6.907, 7.699, 12.271], [11.542, 9.524, 8.333], [12.729, 12.562, 11.559], [1.975, 2.233, 2.119], [0.652, 11.214, 0.193], [12.218, 5.627, 4.445], [2.474, 12.218, 11.169], [14.218, 4.168, 7.94], [7.254, 11.044, 14.045], [12.247, 2.335, 10.971], [2.512, 4.699, 10.579], [11.245, 5.739, 9.131], [5.933, 0.541, 11.093], [0.413, 0.73, 13.233], [8.725, 2.691, 9.317], [0.301, 11.201, 8.082], [8.319, 10.367, 6.978], [1.585, 6.491, 5.473], [3.631, 6.167, 13.895], [7.947, 0.373, 6.3], [8.761, 13.691, 1.761], [7.837, 2.433, 3.326], [10.835, 8.507, 12.021], [4.863, 0.44, 4.012], [8.449, 10.645, 10.564], [5.245, 4.829, 2.9], [9.453, 0.427, 12.236], [5.228, 11.859, 8.854], [8.781, 5.723, 1.657], [0.729, 7.808, 8.998], [10.999, 2.569, 1.069]]}}, "structure_relaxed_by_dft": {"cubic_cell_side_angstrom": 14.321, "positions_angstrom": {"Ge": [[4.785, 7.405, 6.875], [0.56, 12.739, 12.656], [5.186, 10.081, 0.355], [5.791, 13.989, 6.39], [12.684, 0.058, 10.246], [6.632, 10.384, 5.667], [10.168, 8.783, 9.809], [2.217, 11.905, 1.582], [14.098, 6.34, 0.271], [12.673, 11.813, 2.743], [2.598, 0.307, 3.932], [2.56, 7.955, 14.231], [2.382, 0.987, 0.179], [4.253, 6.29, 11.248], [10.224, 12.814, 0.238], [9.725, 10.742, 3.861], [8.751, 3.753, 1.447], [7.008, 10.208, 9.044], [2.168, 12.892, 9.026], [6.465, 6.326, 0.797], [2.059, 4.138, 12.954], [7.978, 5.901, 11.11], [5.44, 2.946, 2.281], [13.63, 9.777, 9.864], [8.231, 2.727, 6.901]], "Sb": [[3.918, 2.823, 5.903], [11.349, 3.105, 8.525], [4.36, 11.47, 6.7], [7.54, 5.422, 4.445], [8.864, 6.702, 8.694], [12.359, 8.227, 3.473], [6.83, 0.701, 13.624], [10.472, 0.874, 2.929], [0.278, 5.318, 10.113], [0.104, 4.767, 3.269], [8.336, 0.323, 10.261], [13.55, 13.379, 7.074], [2.751, 5.011, 7.439], [11.718, 5.856, 12.242], [13.859, 6.891, 6.635], [8.397, 9.46, 13.542]], "Se": [[0.701, 7.372, 12.633], [10.151, 3.736, 6.027], [11.803, 6.768, 0.457], [12.269, 13.958, 1.423], [6.905, 8.787, 1.486], [6.125, 8.161, 4.941], [6.042, 4.582, 10.819], [6.264, 7.945, 8.94], [7.505, 11.622, 3.835], [3.787, 2.322, 13.224], [3.167, 9.182, 7.018], [9.995, 8.553, 4.702], [3.998, 9.389, 12.801], [0.443, 0.481, 9.059], [11.333, 13.663, 8.405], [6.456, 4.312, 6.704], [0.957, 7.02, 2.245], [14.29, 3.985, 0.521], [11.199, 12.426, 4.741], [13.911, 9.176, 5.299], [6.842, 3.361, 0.003], [9.471, 4.615, 12.456], [4.721, 1.329, 7.847], [1.606, 1.376, 5.773], [3.831, 10.332, 2.311], [1.288, 12.617, 3.664], [3.693, 13.383, 0.498], [10.546, 10.578, 1.62], [6.924, 7.565, 12.476], [11.741, 9.625, 8.279], [12.727, 12.423, 11.637], [1.879, 1.916, 2.309], [0.449, 11.134, 0.156], [12.141, 5.721, 4.212], [2.41, 12.176, 11.342], [0.244, 4.05, 7.807], [6.747, 11.556, 13.605], [11.978, 2.046, 11.18], [2.723, 4.33, 10.383], [11.454, 5.634, 9.162], [5.98, 0.763, 11.117], [0.342, 0.677, 13.323], [8.765, 2.866, 9.309], [0.453, 11.235, 8.0], [8.419, 10.639, 7.219], [1.754, 6.188, 5.297], [3.792, 5.753, 13.793], [8.121, 0.488, 6.209], [8.537, 13.944, 1.739], [7.787, 2.831, 3.471], [11.207, 8.395, 11.922], [4.956, 0.027, 3.991], [8.712, 10.557, 10.711], [5.235, 5.372, 3.122], [9.238, 0.792, 12.658], [5.26, 11.763, 9.185], [8.836, 6.084, 1.757], [0.866, 7.624, 8.923], [10.843, 2.791, 1.109]]}}, "run_times": ["melt and quench on a learned NEP in LAMMPS, and an anneal on PET-MAD-S 1.6, 6 runs (100 atoms): 835 to 987 s each on 4 vCPUs (AMD EPYC, Intel Xeon).", "r²SCAN+rVV10 relaxation in VASP, 6 runs (100 atoms): 847 to 1,457 s each on 16 vCPUs (AMD EPYC, Intel Xeon).", "r²SCAN response to a field in VASP, with no result: 80 s on 16 vCPUs (AMD EPYC).", "r²SCAN+rVV10 elastic constants in VASP, 6 runs (100 atoms): 608 to 1,403 s each on 16 vCPUs (AMD EPYC, Intel Xeon).", "HSE06 levels in VASP, 4 runs (100 atoms): 150 to 222 s each on 16 vCPUs (Intel Xeon).", "r²SCAN optical spectrum in VASP, 4 runs (100 atoms): 374 to 607 s each on 16 vCPUs (AMD EPYC, Intel Xeon).", "r²SCAN response to a field in VASP, 3 runs (100 atoms): 1,102 to 2,375 s each on 16 vCPUs (AMD EPYC, Intel Xeon).", "r²SCAN+rVV10 force constants in VASP, 3 runs (100 atoms): 391 to 845 s each on 16 vCPUs (AMD EPYC, Intel Xeon)."]}